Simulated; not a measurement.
{"formula": "La2AgBi", "space_group": "P4/mmm", "property": "electric field gradients and quadrupole couplings", "method": {"name": "r²SCAN+rVV10", "program": "dft", "known_error": "In our tests on 74 crystals, none a known magnet or with a U, 83 quadrupole couplings lay typically 10% from the measured ones, but small ones can be far off, and in four salts with nearly degenerate d orbitals Fe's Mössbauer splittings were mostly 1.6 to 3 times too large."}, "notes": ["The gradients are for atoms at rest. Vzz is the tensor's principal value of largest size. A coupling is the size of eQVzz/h, for the isotope's tabulated quadrupole moment Q (Stone, IAEA, INDC(NDS)-0833, 2021, and for Bi arXiv:2503.19488). The gradients are calculated with harder PAW data than usual, which can change the gradients at elements other than Bi by about a tenth.", "Spin–orbit coupling is left out, which can move the gradients at and beside Bi. In our tests it moved some heavy elements' by next to nothing, and Bi's in Bi₂Se₃ by over half.", "The gradients are those of the magnetic state, whose order, uneven filling of the orbitals or slight distortion can give a site a gradient or an asymmetry that the structure's symmetry forbids. Where it makes a site's atoms differ, the largest is given. An NQR line leaves out the hyperfine field of that order, which would split it."], "caution": "Some of these results are doubtful; see the notes after them.", "values": {"sites": {"La": {"Vzz_1e21_V_per_m2": 3.43, "asymmetry": 0.44, "isotope": "139La", "quadrupole_coupling_size_MHz": 17.1, "highest_NQR_line_MHz": 3.59}, "Ag": {"Vzz_1e21_V_per_m2": -4.83, "asymmetry": 0.0}, "Bi": {"Vzz_1e21_V_per_m2": -19.4, "asymmetry": 0.0, "Vzz_axis": "along c", "isotope": "209Bi", "quadrupole_coupling_size_MHz": 198, "highest_NQR_line_MHz": 33.0}}}, "structure": {"cell": {"a": 5.333, "c": 4.19}, "sites": [["La", "2e", 0, 0.5, 0.5], ["Ag", "1a", 0, 0, 0], ["Bi", "1c", 0.5, 0.5, 0]], "relaxed_in": "r²SCAN+rVV10", "starting_structure": "a calculated one from the Alexandria database"}, "ground_state": {"method": "r²SCAN+rVV10", "program": "dft", "energy_above_hull_meV_per_atom": 112, "magnetic_order": "ferromagnetic", "kind_of_order_is_decided_in_this_method": false}, "notes_on_the_results": {"notes": ["By Löwdin's projections, Bi's p orbital along the axis of Vzz holds 1.25 electrons, and the two across it 1.25 each on average. These counts move charge from anions to cations, so they compare only between sites with like neighbours, and to about 0.03 electron. In our tests an imbalance of under 0.2 electron followed the gradient poorly.", "At La and Ag, a coarser mesh of k-points may change the gradient by up to a quarter, or by 0.04 × 10²¹ V/m² where it is small.", "The remaining notes are on the crystal's structure and ground state.", "The magnetic order is undecided, since the lowest states are too close to rank with confidence. DFT often gives a metal weak moments that the real one lacks, so this one's may not be real."]}, "run_times": {"this_property": ["r²SCAN+rVV10 single point with electric field gradients, 2 runs (4 atoms, spin-polarised, 800 eV cutoff): 66 s (3,146 k-points) and 2.8 min (8,550 k-points) on 16 vCPUs (AMD EPYC).", "r²SCAN+rVV10 single point (4 atoms, 1,936 k-points, spin-polarised): 29 s on 16 vCPUs (AMD EPYC).", "Together these used 70 vCPU-minutes."]}}